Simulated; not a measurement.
{"formula": "SbSe2", "space_group": "R-3m", "property": "electric field gradients and quadrupole couplings", "method": {"name": "r²SCAN+rVV10", "program": "dft", "known_error": "In our tests on 74 crystals, 83 quadrupole couplings of various elements lay typically 10% from the measured ones, and within 25% four times in five, though small ones can be far off."}, "notes": ["The gradients are for atoms at rest. Vzz is the tensor's principal value of largest size. A coupling is the size of eQVzz/h, for the isotope's tabulated quadrupole moment Q (Stone, IAEA, INDC(NDS)-0833, 2021). A site's number counts its element's sites in the structure's order.", "Spin–orbit coupling is left out, which can move the gradients at and beside Sb. In our tests it moved some heavy elements' by next to nothing, and Bi's in Bi₂Se₃ by over half."], "caution": "Some of these results are doubtful; see the notes after them.", "values": {"sites": {"Sb1": {"Vzz_1e21_V_per_m2": 2.21, "asymmetry": 0.0, "Vzz_axis": "along c", "isotope": "121Sb", "quadrupole_coupling_size_MHz": 29.0, "highest_NQR_line_MHz": 8.69}, "Sb2": {"Vzz_1e21_V_per_m2": 2.26, "asymmetry": 0.0, "Vzz_axis": "along c", "isotope": "121Sb", "quadrupole_coupling_size_MHz": 29.7, "highest_NQR_line_MHz": 8.9}, "Se1": {"Vzz_1e21_V_per_m2": 1.65, "asymmetry": 0.0}, "Se2": {"Vzz_1e21_V_per_m2": null}}}, "structure": {"cell": {"a": 3.844, "c": 37.536}, "sites": [["Sb", "3a", 0, 0, 0], ["Sb", "3b", 0, 0, 0.5], ["Se", "6c", 0, 0, 0.1222], ["Se", "6c", 0, 0, 0.2891]], "relaxed_in": "r²SCAN+rVV10", "starting_structure": "a calculated one from the Alexandria database"}, "ground_state": {"method": "r²SCAN+rVV10", "program": "dft", "energy_above_hull_meV_per_atom": 62, "magnetic_order": "none"}, "notes_on_the_results": {"notes": ["In 10²¹ V/m², Vzz comes out as −0.01 (asymmetry 0.00) at Se2. That isn't given as a value, since it changes much with the k-points.", "By Löwdin's projections, Sb1's p orbital along the axis of Vzz holds 0.83 electrons, and the two across it 0.86 each on average; Sb2's p orbital along the axis of Vzz holds 0.82 electrons, and the two across it 0.86 each on average. These counts move charge from anions to cations, so they compare only between sites with like neighbours, and to about 0.03 electron. In our tests an imbalance of under 0.2 electron followed the gradient poorly.", "At Se1, a coarser mesh of k-points may change the gradient by up to a quarter, or by 0.04 × 10²¹ V/m² where it is small.", "The remaining notes are on the crystal's structure and ground state.", "The crystal lies 62 meV per atom above another structure of this formula, one built by analogy with a form of BiSe₂, in space group C2/m."]}, "run_times": {"this_property": ["r²SCAN+rVV10 single point with electric field gradients, 2 runs (6 atoms): 10 s (1,352 k-points) and 17 s (2,646 k-points) on 16 vCPUs (AMD EPYC).", "r²SCAN+rVV10 single point (6 atoms, 675 k-points): 20 s on 4 vCPUs (AMD EPYC).", "Together these used 8.5 vCPU-minutes."]}}